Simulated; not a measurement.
{"series": "A free film of rutile (P4₂/mnm) GeO2 with (110) faces, 4 layers of cations thick, in a 2×1 cell, at its crystal's own lattice, with n × (O replaced by 2 F) on each face of the cell", "what_changes": "the number n", "about": "These values are gathered from the members' own records, and the series may have further members that aren't given here. A pair of members is compared in the methods that have both. The methods disagree on it if two put it in opposite orders, each by more than any stated margin, and it's otherwise too close to tell if one is within that margin. Signs are counted likewise. A percentage is null where the mean size is within the margin. Agreement between methods doesn't show that they're right.", "quantities": [{"quantity": "the mean surface energy of its two faces, against free HF and H2O at 0 K, in J/m²", "methods_and_checks": ["Single points, in VASP unless another code is named, on r²SCAN+rVV10 structures that the learned potential PET-MAD searched, at 0 K with static nuclei. One-shot HSE06 is HSE06's energy and levels on r²SCAN+rVV10's orbitals, without self-consistency. It hasn't been checked against measurements. A search with twice the effort, from another seed, found a lower form, by over 0.02 J/m², in 3 of 34 films with an ending or moved ions that keep their phase. The largest gain was 0.09 J/m², or 8% of their mean surface energy. The records give the forms so found, but a film with no such start may have missed as much."], "members": [{"member": "n = 1", "r²SCAN+rVV10": 0.657, "r²SCAN": 0.433, "PBEsol": 0.391, "LDA": 0.536, "one-shot HSE06": 0.394}, {"member": "n = 2", "r²SCAN+rVV10": 0.151, "r²SCAN": -0.023, "PBEsol": 0.041, "LDA": 0.039, "one-shot HSE06": 0.044}], "agreement": {"margin": 0.02, "all methods": {"on_each_member's_sign": {"agree": 1, "disagree": 1}, "on_each_pair's_order": {"agree": 1, "disagree": 0}}, "r²SCAN against r²SCAN+rVV10": {"on_each_member's_sign": {"agree": 1, "disagree": 1}, "on_each_pair's_order": {"agree": 1, "disagree": 0}, "mean_difference": -0.199, "mean_absolute_difference_as_percent_of_the_mean_size": 49.3, "mean_absolute_difference_in_changes_between_members_as_percent_of_their_mean_size": 9.9}, "PBEsol against r²SCAN+rVV10": {"on_each_member's_sign": {"agree": 2, "disagree": 0}, "on_each_pair's_order": {"agree": 1, "disagree": 0}, "mean_difference": -0.188, "mean_absolute_difference_as_percent_of_the_mean_size": 46.5, "mean_absolute_difference_in_changes_between_members_as_percent_of_their_mean_size": 30.8}, "LDA against r²SCAN+rVV10": {"on_each_member's_sign": {"agree": 2, "disagree": 0}, "on_each_pair's_order": {"agree": 1, "disagree": 0}, "mean_difference": -0.116, "mean_absolute_difference_as_percent_of_the_mean_size": 28.8, "mean_absolute_difference_in_changes_between_members_as_percent_of_their_mean_size": 1.8}, "one-shot HSE06 against r²SCAN+rVV10": {"on_each_member's_sign": {"agree": 2, "disagree": 0}, "on_each_pair's_order": {"agree": 1, "disagree": 0}, "mean_difference": -0.185, "mean_absolute_difference_as_percent_of_the_mean_size": 45.8, "mean_absolute_difference_in_changes_between_members_as_percent_of_their_mean_size": 30.8}}}, {"quantity": "the film's energy over the compound's usual crystal, against free HF and H2O at 0 K, in meV per cation", "methods_and_checks": ["Single points, in VASP unless another code is named, on r²SCAN+rVV10 structures that the learned potential PET-MAD searched, at 0 K with static nuclei. One-shot HSE06 is HSE06's energy and levels on r²SCAN+rVV10's orbitals, without self-consistency. It hasn't been checked against measurements. A search with twice the effort, from another seed, found a lower form, by over 0.02 J/m², in 3 of 34 films with an ending or moved ions that keep their phase. The largest gain was 0.09 J/m², or 8% of their mean surface energy. The records give the forms so found, but a film with no such start may have missed as much."], "members": [{"member": "n = 1", "r²SCAN+rVV10": 183.7, "r²SCAN": 121.1, "PBEsol": 109.3, "LDA": 149.6, "one-shot HSE06": 110.0}, {"member": "n = 2", "r²SCAN+rVV10": 42.2, "r²SCAN": -6.4, "PBEsol": 11.3, "LDA": 11.0, "one-shot HSE06": 12.2}], "agreement": {"margin": 3.0, "all methods": {"on_each_member's_sign": {"agree": 1, "disagree": 1}, "on_each_pair's_order": {"agree": 1, "disagree": 0}}, "r²SCAN against r²SCAN+rVV10": {"on_each_member's_sign": {"agree": 1, "disagree": 1}, "on_each_pair's_order": {"agree": 1, "disagree": 0}, "mean_difference": -55.6, "mean_absolute_difference_as_percent_of_the_mean_size": 49.2, "mean_absolute_difference_in_changes_between_members_as_percent_of_their_mean_size": 9.9}, "PBEsol against r²SCAN+rVV10": {"on_each_member's_sign": {"agree": 2, "disagree": 0}, "on_each_pair's_order": {"agree": 1, "disagree": 0}, "mean_difference": -52.6, "mean_absolute_difference_as_percent_of_the_mean_size": 46.6, "mean_absolute_difference_in_changes_between_members_as_percent_of_their_mean_size": 30.7}, "LDA against r²SCAN+rVV10": {"on_each_member's_sign": {"agree": 2, "disagree": 0}, "on_each_pair's_order": {"agree": 1, "disagree": 0}, "mean_difference": -32.6, "mean_absolute_difference_as_percent_of_the_mean_size": 28.9, "mean_absolute_difference_in_changes_between_members_as_percent_of_their_mean_size": 2.0}, "one-shot HSE06 against r²SCAN+rVV10": {"on_each_member's_sign": {"agree": 2, "disagree": 0}, "on_each_pair's_order": {"agree": 1, "disagree": 0}, "mean_difference": -51.8, "mean_absolute_difference_as_percent_of_the_mean_size": 45.9, "mean_absolute_difference_in_changes_between_members_as_percent_of_their_mean_size": 30.9}}}, {"quantity": "the film's gap, in eV", "methods_and_checks": ["Single points, in VASP unless another code is named, on r²SCAN+rVV10 structures that the learned potential PET-MAD searched, at 0 K with static nuclei. One-shot HSE06 is HSE06's energy and levels on r²SCAN+rVV10's orbitals, without self-consistency. The crystals' ionisation energies in HSE06, one-shot or self-consistent, against 9 from photoemission on oxides and GaN: 7% off on average (our mark is 10%), and 3 are too large in size; the changes between them are 71% off (mark 50%), and 24 of 27 go the right way. This missed our marks. A search with twice the effort, from another seed, found a lower form, by over 0.02 J/m², in 3 of 34 films with an ending or moved ions that keep their phase. The largest gain was 0.09 J/m², or 8% of their mean surface energy. The records give the forms so found, but a film with no such start may have missed as much. One-shot gaps are wider than self-consistent ones by 10% in TiO2, 32% in CeO2, and within 5% of them in our other compounds that had both."], "members": [{"member": "n = 1", "r²SCAN+rVV10": 2.55, "one-shot HSE06": 3.75}, {"member": "n = 2", "r²SCAN+rVV10": 2.69, "one-shot HSE06": 3.92}], "agreement": {"margin": 0.05, "one-shot HSE06 against r²SCAN+rVV10": {"on_each_member's_sign": {"agree": 2, "disagree": 0}, "on_each_pair's_order": {"agree": 1, "disagree": 0}, "mean_difference": 1.22, "mean_absolute_difference_as_percent_of_the_mean_size": 46.4, "mean_absolute_difference_in_changes_between_members_as_percent_of_their_mean_size": 21.4}}}, {"quantity": "the crystal's ionisation energy through the film's faces, as their mean, in eV", "methods_and_checks": ["Single points, in VASP unless another code is named, on r²SCAN+rVV10 structures that the learned potential PET-MAD searched, at 0 K with static nuclei. One-shot HSE06 is HSE06's energy and levels on r²SCAN+rVV10's orbitals, without self-consistency. The crystals' ionisation energies in HSE06, one-shot or self-consistent, against 9 from photoemission on oxides and GaN: 7% off on average (our mark is 10%), and 3 are too large in size; the changes between them are 71% off (mark 50%), and 24 of 27 go the right way. This missed our marks. A search with twice the effort, from another seed, found a lower form, by over 0.02 J/m², in 3 of 34 films with an ending or moved ions that keep their phase. The largest gain was 0.09 J/m², or 8% of their mean surface energy. The records give the forms so found, but a film with no such start may have missed as much. One-shot gaps are wider than self-consistent ones by 10% in TiO2, 32% in CeO2, and within 5% of them in our other compounds that had both."], "members": [{"member": "n = 1", "r²SCAN+rVV10": 9.12, "one-shot HSE06": 10.02}, {"member": "n = 2", "r²SCAN+rVV10": 9.67, "one-shot HSE06": 10.57}], "agreement": {"margin": 0.05, "one-shot HSE06 against r²SCAN+rVV10": {"on_each_member's_sign": {"agree": 2, "disagree": 0}, "on_each_pair's_order": {"agree": 1, "disagree": 0}, "mean_difference": 0.9, "mean_absolute_difference_as_percent_of_the_mean_size": 9.6, "mean_absolute_difference_in_changes_between_members_as_percent_of_their_mean_size": 0.0}}}, {"quantity": "the energy of the change from the bare film, against free HF and H2O at 0 K, in eV for each (O replaced by 2 F)", "methods_and_checks": ["Single points, in VASP unless another code is named, on r²SCAN+rVV10 structures that the learned potential PET-MAD searched, at 0 K with static nuclei. One-shot HSE06 is HSE06's energy and levels on r²SCAN+rVV10's orbitals, without self-consistency. It hasn't been checked against measurements. A search with twice the effort, from another seed, found a lower form, by over 0.02 J/m², in 3 of 34 films with an ending or moved ions that keep their phase. The largest gain was 0.09 J/m², or 8% of their mean surface energy. The records give the forms so found, but a film with no such start may have missed as much."], "members": [{"member": "n = 1", "r²SCAN+rVV10": -1.71, "r²SCAN": -1.617, "PBEsol": -1.359, "LDA": -1.656, "one-shot HSE06": -1.415}, {"member": "n = 2", "r²SCAN+rVV10": -1.421, "r²SCAN": -1.319, "PBEsol": -1.071, "LDA": -1.382, "one-shot HSE06": -1.099}], "agreement": {"margin": 0.03, "all methods": {"on_each_member's_sign": {"agree": 2, "disagree": 0}, "on_each_pair's_order": {"agree": 1, "disagree": 0}}, "r²SCAN against r²SCAN+rVV10": {"on_each_member's_sign": {"agree": 2, "disagree": 0}, "on_each_pair's_order": {"agree": 1, "disagree": 0}, "mean_difference": 0.0975, "mean_absolute_difference_as_percent_of_the_mean_size": 6.2, "mean_absolute_difference_in_changes_between_members_as_percent_of_their_mean_size": 3.1}, "PBEsol against r²SCAN+rVV10": {"on_each_member's_sign": {"agree": 2, "disagree": 0}, "on_each_pair's_order": {"agree": 1, "disagree": 0}, "mean_difference": 0.351, "mean_absolute_difference_as_percent_of_the_mean_size": 22.4, "mean_absolute_difference_in_changes_between_members_as_percent_of_their_mean_size": 0.3}, "LDA against r²SCAN+rVV10": {"on_each_member's_sign": {"agree": 2, "disagree": 0}, "on_each_pair's_order": {"agree": 1, "disagree": 0}, "mean_difference": 0.0465, "mean_absolute_difference_as_percent_of_the_mean_size": 3.0, "mean_absolute_difference_in_changes_between_members_as_percent_of_their_mean_size": 5.2}, "one-shot HSE06 against r²SCAN+rVV10": {"on_each_member's_sign": {"agree": 2, "disagree": 0}, "on_each_pair's_order": {"agree": 1, "disagree": 0}, "mean_difference": 0.308, "mean_absolute_difference_as_percent_of_the_mean_size": 19.7, "mean_absolute_difference_in_changes_between_members_as_percent_of_their_mean_size": 9.3}}}, {"quantity": "the mean surface stress, in N/m", "methods_and_checks": ["Single points, in VASP unless another code is named, on r²SCAN+rVV10 structures that the learned potential PET-MAD searched, at 0 K with static nuclei. One-shot HSE06 is HSE06's energy and levels on r²SCAN+rVV10's orbitals, without self-consistency. It hasn't been checked against measurements. A search with twice the effort, from another seed, found a lower form, by over 0.02 J/m², in 3 of 34 films with an ending or moved ions that keep their phase. The largest gain was 0.09 J/m², or 8% of their mean surface energy. The records give the forms so found, but a film with no such start may have missed as much."], "members": [{"member": "n = 1", "r²SCAN+rVV10": 1.35}, {"member": "n = 2", "r²SCAN+rVV10": 1.02}]}]}